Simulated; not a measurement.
{"material": "amorphous Zr₉₀Ta₁₀ oxide", "nominal_atomic_percent": {"O": 67.21, "Ta": 3.28, "Zr": 29.51}, "how_its_cells_were_made": "The learned potential PET-MAD-S 1.6 cooled 6 melts of about 100 atoms (starting temperature 3600 to 4100 K) at 79 to 750 K/ps, with its pressure corrected to DFT's, to 45% of their starting temperature, and then to 300 K in a few ps. VASP, in r²SCAN+rVV10 without spin, then relaxed each glass's atoms and volume at 0 K. Springs kept the hot anions from pairing. So fast a quench leaves more disorder than a real glass has, and the composition may really crystallise or unmix.", "cell": "Number 4 of 6. One cell's values scatter about the glass's.", "atoms_in_the_cell": {"O": 68, "Ta": 4, "Zr": 29}, "structure": {"method": "A learned potential's quench, last relaxed in r²SCAN+rVV10 by our DFT code.", "cubic_cell_side_angstrom": 10.786, "positions_angstrom": {"O": [[3.33, 7.56, 2.81], [3.8, 9.69, 8.25], [3.06, 1.59, 6.26], [0.96, 5.72, 9.98], [8.58, 7.31, 1.45], [2.73, 8.07, 10.04], [2.22, 4.87, 2.89], [0.18, 0.63, 3.72], [4.44, 6.28, 8.08], [8.28, 10.77, 8.15], [5.73, 1.5, 8.6], [10.27, 5.7, 3.45], [5.12, 4.26, 0.9], [5.41, 9.5, 0.77], [2.79, 9.94, 2.5], [9.94, 9.36, 2.09], [3.07, 1.1, 9.09], [1.98, 9.99, 5.35], [8.47, 1.59, 9.95], [6.55, 9.18, 9.03], [5.46, 1.61, 3.31], [0.03, 0.11, 9.34], [1.35, 9.99, 0.5], [2.93, 6.15, 0.85], [1.25, 8.81, 7.8], [10.24, 5.16, 6.3], [0.5, 7.09, 1.58], [8.18, 9.89, 5.42], [4.09, 7.97, 6.23], [7.58, 3.97, 0.35], [5.17, 3.84, 9.16], [10.04, 4.75, 0.89], [2.72, 3.92, 10.37], [8.13, 9.77, 0.21], [8.24, 2.02, 1.94], [9.62, 5.7, 8.72], [4.83, 9.94, 4.1], [10.24, 0.84, 1.18], [9.33, 8.14, 7.12], [5.26, 6.68, 10.41], [10.57, 0.35, 6.51], [4.81, 6.29, 4.48], [0.84, 2.77, 1.36], [5.12, 4.09, 3.43], [7.19, 4.91, 8.34], [6.86, 7.48, 7.03], [2.04, 6.76, 5.2], [7.54, 4.9, 5.8], [2.52, 1.82, 3.75], [10.78, 3.17, 4.55], [10.7, 8.34, 4.4], [8.16, 7.24, 4.13], [10.4, 3.09, 9.44], [10.41, 8.32, 10.1], [5.81, 1.47, 0.56], [6.08, 6.61, 2.17], [8.35, 2.68, 7.0], [2.2, 5.31, 7.75], [4.94, 4.14, 6.29], [7.17, 10.36, 2.91], [8.22, 1.55, 4.5], [3.35, 1.36, 1.17], [7.71, 4.15, 3.37], [0.5, 2.68, 7.12], [5.89, 10.01, 6.64], [5.63, 1.74, 5.93], [2.64, 4.12, 5.32], [7.69, 6.61, 10.12]], "Ta": [[7.76, 9.28, 7.13], [6.38, 5.06, 10.14], [9.74, 7.48, 3.04], [10.04, 9.95, 0.12]], "Zr": [[1.13, 1.56, 5.38], [4.16, 5.69, 2.45], [3.26, 8.69, 4.53], [0.26, 9.22, 6.17], [9.54, 2.8, 0.52], [6.34, 3.3, 7.41], [0.41, 4.5, 8.13], [3.04, 5.94, 9.59], [6.52, 0.18, 4.76], [4.13, 2.76, 4.75], [5.09, 8.16, 7.97], [6.93, 0.3, 9.95], [4.03, 2.39, 10.32], [6.75, 5.84, 4.07], [6.71, 7.91, 0.67], [1.5, 0.92, 2.13], [9.03, 0.38, 2.91], [8.84, 3.38, 5.02], [3.64, 5.82, 6.21], [2.17, 8.16, 1.26], [1.98, 9.88, 9.23], [8.51, 6.15, 7.16], [4.73, 0.02, 2.11], [9.79, 1.54, 8.14], [6.44, 3.06, 2.05], [9.76, 6.49, 10.64], [1.31, 4.69, 1.08], [4.35, 0.62, 7.39], [0.99, 5.12, 4.62]]}}, "density": {"method": "The volume that VASP's r²SCAN+rVV10 gave after the learned potential's quench.", "known_error": "It was 4% from the measured density (root mean square) in 45 oxide glasses and dense films.", "g_per_cm3": 5.9}, "thermal_conductivity": {"method": "Calculated by the harmonic theory of Allen and Feldman, in r²SCAN+rVV10 without spin, by our plane-wave PAW DFT code. That relaxed the cell's atoms again at its volume, to 0.003 eV/Å, and found its force constants by perturbation theory, at 500 eV and Γ. They were interpolated to 4×4×4 wavevectors, with the long-ranged forces of the Born charges. A mode's diffusivity sums its couplings to the others by the heat flux, and we gave that sum's delta function a Gaussian's standard deviation of 1.1 meV, which is four spacings of the lower half of the modes. The modes have Bose–Einstein statistics, and the structure is frozen at every temperature. Anharmonicity, the long free paths of sound waves, any electrons' heat and a film's interfaces are left out.", "known_error": "It usually reads low, and it failed its check on films. For about 55 bulk oxide glasses at room temperature, it gave a median 0.8 of the measured value, and 0.65 to 1.1 for eight in ten. About a quarter of those were measured as diffusivities, which we multiplied by our own heat capacities. For 19 oxide and nitride films the median was 0.8 too, but that range was 0.5 to 1.6, and it predicted the changes between one laboratory's films no better than assuming none. In–Zn and In–Ga–Zn oxides read 0.45 to 0.75, and no oxide of Hf or Zr could be checked. Other temperatures are nearly unchecked, and the cold values can be much lower still, as Si₃N₄'s was at 100 K.", "at_300_k_w_per_m_k": 1.05, "along_x_y_and_z_at_300_k_w_per_m_k": [1.12, 0.973, 1.04], "by_temperature_w_per_m_k": {"100 K": 0.499, "150 K": 0.711, "200 K": 0.863, "250 K": 0.97, "300 K": 1.05, "400 K": 1.14, "500 K": 1.19, "600 K": 1.22}}, "dielectric_response": {"method": "Perturbation theory in r²SCAN+rVV10 by our DFT code, on a shifted 2×2×2 mesh, with the ions' part from the harmonic modes at Γ. One soft mode can dominate that part in a cell.", "known_error": "These weren't themselves checked against measurements. In 356 oxide cells both constants were a median 2% above those of a method in VASP, whose static constant erred by about 25% against measured oxides. That one was 1.6 to 1.8 times too high for five of nine films with much La or Zr, and only 0.4 to 0.6 of the four highest measured constants, those of Nb₂O₅, SrTa₂O₆, LaLuO₃ and a bismuth borate.", "electronic_dielectric_constant": 4.73, "static_dielectric_constant": 22.9, "mean_born_charges_e": {"O": -2.59, "Ta": 5.94, "Zr": 5.26}}, "notes_on_the_results": {"remarks": ["2 of the 6 melts showed Bragg peaks at first, and ended amorphous only when cooled again, faster."]}, "run_times": ["r²SCAN+rVV10 relaxation, perturbation theory with a field and Allen–Feldman sums in our DFT code (101 atoms): 630 s on 16 vCPUs (AMD EPYC)."]}